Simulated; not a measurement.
{"formula": "Ca2AgO3", "space_group": "C2/m", "property": "lattice thermal conductivity", "of": {"temperature_K": 300}, "method": {"name": "harmonic phonons by finite displacements in r²SCAN", "program": "Our DFT code for the forces and phonopy 4.13 for the interpolation, with our own scripts for the force constants and sums", "known_error": "In our tests of r²SCAN, 11 of 136 crystals with a measured structure had an imaginary mode, and in 7 crystals whose lowest mode was at 20i to 73i cm⁻¹, VASP's lay within 9 cm⁻¹ of it."}, "notes": ["Its magnetic state has less symmetry than its space group, as has any distortion that comes with it, which can split modes, and where it makes two kinds of one named point, the softer is listed.", "Wavevectors q are in the reciprocal axes of the conventional cell.", "The remaining notes are on the crystal's structure and ground state.", "r²SCAN can choose the wrong magnetic order, or give one to a crystal that really has none."], "caution": "Some of these results are doubtful; see the notes after them.", "structure": {"cell": {"a": 10.363, "b": 4.633, "c": 3.444, "beta": 102.18}, "sites": [["Ag", "2a", 0, 0, 0], ["Ca", "4i", 0.3346, 0, 0.3451], ["O", "2b", 0, 0.5, 0], ["O", "4i", 0.1743, 0, 0.746]], "relaxed_in": "r²SCAN", "starting_structure": "a calculated one from the Alexandria database"}, "values": {"conductivity_W_per_m_K": null}, "ground_state": {"method": "r²SCAN", "program": "our DFT code", "energy_above_hull_meV_per_atom": 39, "magnetic_order": "antiferromagnetic"}, "notes_on_the_results": {"notes": ["No conductivity was calculated, since the Boltzmann equation needs every phonon to be real.", "With so small a gap the electrons are smeared by 0.15 eV, as a metal's are, which can put some of them across it.", "There are imaginary modes at 4 of the 8 wavevectors that were calculated. The lowest calculated mode is 130i cm⁻¹ at q = (1/2, 1/2, 0). It has 98% of its kinetic energy on O, and moves the atoms mostly along b. O moves furthest. So the crystal would distort at 0 K, unless zero-point motion prevents it. Heat can make such a structure stable, which harmonic phonons can't show.", "The remaining notes are on the crystal's structure and ground state.", "Learned potentials relaxed some other structures of this formula and put them higher, and DFT didn't calculate them, so one may still be lower.", "In r²SCAN, a gap as narrow as this crystal's is often half the real one, or less."]}, "run_times": {"this_property": ["Our DFT code, r²SCAN single point, 97 runs (spin-polarised): from 46 s (12 atoms, 640 k-points) to 3.0 min (24 atoms, 320 k-points) on 16 vCPUs (AMD EPYC), summing to 2.8 h.", "phonopy, phonon spectrum and thermal properties from given force constants (6 atoms): 2 s on 4 vCPUs (AMD EPYC).", "phonopy, phonon density of states from given force constants (6 atoms): 2 s on 4 vCPUs (AMD EPYC).", "Together these used 44 vCPU-hours."]}}